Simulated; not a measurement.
{"formula": "Na4FeU3N8", "space_group": "C2/m", "property": "effective masses", "method": {"name": "r²SCAN without spin–orbit coupling or phonons, as the bare bands' conductivity masses, averaged over each edge's carriers at 300 K", "program": "The DFT code and BoltzTraP2 26.3.1"}, "notes": ["A carrier's mass is the harmonic mean over directions.", "The distance to the next band is the least at one k-point, among the states within 0.1 eV of the edge.", "The moments are held in their order, which a real crystal may have lost at 300 K. Another order, even of nearly the same energy, can halve or double a heavy mass.", "Values are capped at 50 mₑ. A heavier mass is only rough, and the interpolation's noise can make it far too light.", "The calculated cell is nearly 8 copies of a smaller one. That folds the bands, so the next band can be the same one, brought from another wavevector.", "In reality an actinide's 5f bands are much changed by spin–orbit coupling and by correlation, which are left out, so the figures for any edge that is made of them are only a rough guide.", "The remaining notes are on the crystal's structure and ground state.", "One of its competing phases is an azide, and r²SCAN makes azides too stable beside N₂. So an azide can seem stable though the real one would release energy by giving off N₂.", "In our tests against measurement, r²SCAN bound U₂N₃ too strongly, by 0.12 to 0.15 eV per atom, though it had UN's formation energy right.", "The ground state's band edges weren't searched for again with spin–orbit coupling, so its gap with that may be too wide. The ground state's two gaps alone don't show whether spin–orbit coupling has inverted the bands.", "r²SCAN can choose the wrong magnetic order, or give one to a crystal that really has none."], "caution": "Some of these results are doubtful; see the notes after them.", "structure": {"cell": {"a": 11.515, "b": 7.027, "c": 6.918, "beta": 126.36}, "sites": [["Na", "2a", 0, 0, 0], ["Na", "2b", 0, 0.5, 0], ["Na", "4e", 0.25, 0.25, 0], ["Fe", "2c", 0, 0, 0.5], ["U", "2d", 0, 0.5, 0.5], ["U", "4f", 0.25, 0.25, 0.5], ["N", "4i", 0.2234, 0, 0.67], ["N", "4i", 0.2728, 0, 0.3075], ["N", "8j", 0.0288, 0.275, 0.3068]], "relaxed_in": "r²SCAN", "starting_structure": "a calculated one from the Alexandria database"}, "values": {"electron_mass_mₑ": 5.9, "electron_masses_by_direction_mₑ": {"at 10° from a": 4.3, "along b": 5.8, "at 10° from the normal to the ab plane": 10}, "electron_density_of_states_mass_mₑ": 4.5, "effective_density_of_conduction_states_at_300_K_per_cm3": 2.4e+20, "distance_to_the_next_conduction_band_of_its_spin_eV": 0.04, "hole_mass_mₑ": 7.2, "hole_masses_by_direction_mₑ": {"along b": 3.1, "at 3° from c": 11, "at 3° from the normal to the bc plane": "over 50"}, "hole_density_of_states_mass_mₑ": 6.7, "effective_density_of_valence_states_at_300_K_per_cm3": 4.4e+20, "distance_to_the_next_valence_band_of_its_spin_eV": 0.19}, "ground_state": {"method": "r²SCAN", "program": "dft", "energy_above_hull_meV_per_atom": 47, "magnetic_order": "antiferromagnetic"}, "notes_on_the_results": {"notes": ["Holes: 3.13 mₑ along b, 10.9 at 3° from c and 210 at 3° from the normal to the bc plane, with a harmonic mean of 7.21. Their density-of-states mass, with all bands and valleys, is 6.70 mₑ. At the edge's own wavevector, the next band of its spin lies 0.65 eV lower. Among the states within 0.1 eV of the edge, that vertical distance falls to about 0.19 eV.", "The gap of these bands, 0.28 eV, is well under HSE06's, 1.77, but HSE06 can overstate the gaps of such compounds, so either may be the nearer.", "The real crystal may be a metal, without these band edges.", "The remaining notes are on the crystal's structure and ground state.", "The crystal's relaxation began in space group R-3m with 16 atoms in the primitive cell, and didn't keep that symmetry.", "Calculated moments can open a gap as narrow as this crystal's in one that is really a metal, as r²SCAN's do in TaSe₂, though a real gap may also be wider."], "on_the_method": {"known_error": "We have no test on magnets or on bands as narrow as its electrons' and holes', whose masses depend strongly on the functional, and whose real carriers often hop as small polarons."}}, "run_times": {"this_property": ["r²SCAN single point with band energies, 4 runs (32 atoms, 96 k-points, spin-polarised): from 69 s (bands at 39 k-points) to 3.4 min (bands at 320 k-points) on 16 vCPUs (Intel Xeon), summing to 9.3 min.", "BoltzTraP2, band interpolation and Boltzmann transport (32 atoms, 18 bands, 261 irreducible k-points): 8 s on 4 vCPUs (AMD EPYC).", "Together these used 2.5 vCPU-hours."]}}